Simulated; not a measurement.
{"formula": "Zr2FePtSb2", "space_group": "I-42d", "property": "lattice thermal conductivity", "of": {"temperature_K": 600}, "method": {"name": "the phonons' Boltzmann equation with three-phonon, four-phonon and isotope scattering, and wave-like tunnelling between branches, on forces from r²SCAN", "program": "The DFT code, phono3py 4.13 and FourPhonon 1.3, with our own scripts for the force constants", "known_error": "In our test of r²SCAN near 300 K on 44 crystals that are bonded in three dimensions, it lay typically 13% above single crystals' measured values and 50% above polycrystals', and one in ten was off by a factor of 2."}, "notes": ["The crystal is taken as perfectly ordered, and any mixing of its elements on one kind of site, as in a solid solution, would usually lower the conductivity, and greatly if their masses differ widely.", "The conductivity is a mean over directions, for the perfect lattice as it is at 0 K, whether or not that survives to this temperature.", "The force constants were fitted to the forces in 118 randomly displaced supercells, with Born charges found by perturbation theory with r²SCAN.", "The strongest bonds set the cubic forces' share, which says little of a loosely held atom.", "The carriers' medians are weighted by the heat that each mode carries, and that of the free path needn't be the product of the other two. These medians follow whichever modes still carry the heat, so more scattering can raise them.", "Branches are counted from the lowest at each wavevector.", "The phonons' mesh has 810 wavevectors, and a listed mode's share of the heat is that of all its equivalent wavevectors together. The modes nearest Γ also stand for the longer waves that the mesh misses, so their shares, and those of the lowest frequencies, depend on the mesh.", "Tunnelling between branches is in the conductivity, and is left out of the shares of the heat and of the medians.", "Wavevectors q are in the reciprocal axes of the conventional cell.", "The values leave out spin–orbit coupling.", "The remaining notes are on the crystal's structure and ground state.", "The gap in r²SCAN is typically 20 to 30% too narrow, by our tests."], "values": {"conductivity_W_per_m_K": 4.7, "conductivity_by_axis_W_per_m_K": {"a": 4.8, "b": 4.8, "c": 4.6}, "isotopically_pure_conductivity_W_per_m_K": 4.8, "conductivity_in_100_nm_grains_W_per_m_K": 3.5, "conductivity_by_axis_within_one_100_nm_grain_W_per_m_K": {"a": 3.5, "b": 3.5, "c": 3.4}, "frequency_below_which_heat_is_carried_in_100_nm_grains_cm-1": {"50%": 71, "90%": 178}, "percent_of_heat_by_the_lowest_three_branches_in_100_nm_grains": 63, "lattice_thermal_diffusivity_mm2_per_s": 2.3, "isochoric_heat_capacity_MJ_per_m3_K": 2.02, "heat_carriers": {"median_free_path_nm": 27, "median_speed_km_per_s": 2.5, "median_lifetime_ps": 10, "percent_of_heat_capacity_that_carries_half_the_heat": 1.5}, "frequency_below_which_heat_is_carried_cm-1": {"50%": 63, "90%": 159}, "percent_of_heat_by_frequency_cm-1": {"0 to 20": 5, "20 to 40": 21, "40 to 60": 22, "60 to 80": 21, "80 to 100": 9, "100 to 120": 3, "120 to 140": 6, "140 to 160": 5, "160 to 180": 3, "180 to 200": 3, "over 200": 4}, "percent_of_heat_by_branch": {"1": 22, "2": 23, "3": 28, "4": 2, "5": 2, "6": 1, "7 to 36": 23}, "modes_that_carry_the_most_heat": [{"branch": 3, "at": "q = (1/9, 0, 0)", "equivalent_wavevectors": 4, "frequency_cm-1": 30, "speed_km_per_s": 5.1, "lifetime_ps": 44, "percent_of_heat": 4.2}, {"branch": 3, "at": "q = (1/9, 0, 1/5)", "equivalent_wavevectors": 8, "frequency_cm-1": 40, "speed_km_per_s": 4.9, "lifetime_ps": 26, "percent_of_heat": 3.7}, {"branch": 3, "at": "q = (1/9, 1/9, 1/5)", "equivalent_wavevectors": 8, "frequency_cm-1": 49, "speed_km_per_s": 4.7, "lifetime_ps": 17, "percent_of_heat": 2.0}, {"branch": 1, "at": "q = (1/9, 0, 0)", "equivalent_wavevectors": 4, "frequency_cm-1": 16, "speed_km_per_s": 2.6, "lifetime_ps": 73, "percent_of_heat": 1.9}, {"branch": 3, "at": "q = (2/9, 1/9, 1/5)", "equivalent_wavevectors": 16, "frequency_cm-1": 69, "speed_km_per_s": 4.3, "lifetime_ps": 11, "percent_of_heat": 1.8}, {"branch": 3, "at": "q = (0, 0, 1/5)", "equivalent_wavevectors": 2, "frequency_cm-1": 28, "speed_km_per_s": 5.1, "lifetime_ps": 43, "percent_of_heat": 1.8}, {"branch": 3, "at": "q = (1/9, 1/9, 0)", "equivalent_wavevectors": 4, "frequency_cm-1": 42, "speed_km_per_s": 4.8, "lifetime_ps": 22, "percent_of_heat": 1.6}, {"branch": 1, "at": "q = (1/9, 0, 1/5)", "equivalent_wavevectors": 8, "frequency_cm-1": 21, "speed_km_per_s": 2.7, "lifetime_ps": 38, "percent_of_heat": 1.6}], "heat_capacity_weighted_anharmonic_linewidth_percent_of_frequency": 1.2, "cubic_forces_at_classical_thermal_displacements_percent_of_harmonic": 17, "four_phonon_percent_of_heat_carrying_phonons_scattering": 6, "tunnelling_percent_of_conductivity": 6}, "structure": {"cell": {"a": 6.256, "c": 12.384}, "sites": [["Zr", "8d", 0.2398, 0.25, 0.125], ["Fe", "4a", 0, 0, 0], ["Pt", "4b", 0, 0, 0.5], ["Sb", "8d", 0.7682, 0.25, 0.125]], "relaxed_in": "r²SCAN", "starting_structure": "a calculated one from the Open Quantum Materials Database"}, "ground_state": {"method": "r²SCAN", "program": "dft", "energy_above_hull_meV_per_atom": 0, "magnetic_order": "none"}, "notes_on_the_results": {"notes": ["The conductivity would be 7% higher without four-phonon scattering, and unchanged in the relaxation-time approximation.", "Our own correction for the longest sound waves, which phono3py's mesh samples poorly, gives 9% of the conductivity.", "The grains' walls are taken to scatter every phonon. The conductivity in grains includes 0.28 W/(m K) of tunnelling, which was calculated again with the walls' scattering added to the modes' widths. The values by axis within one grain include tunnelling.", "Tunnelling isn't calculated again for the mean values without four-phonon scattering and with one isotope of each element, but is held at 0.28 W/(m K).", "By the fitted force constants, the lowest optical mode at Γ is 98 cm⁻¹, with 59% of its kinetic energy on Sb and 41% on Zr; and the lowest mode of the waves that double the cell, at the zone-boundary point q = (0, 0, 1), is 65 cm⁻¹, moving the atoms mostly perpendicular to c, with 36% of its kinetic energy on Sb, 33% on Pt and 26% on Zr. A mode can be low because its atoms are heavy, so these shares needn't show which atom is held most loosely.", "A separate calculation of its harmonic spectrum, by frozen waves, found no imaginary mode at its own wavevectors."]}, "run_times": {"this_property": ["Drawing of randomly displaced supercells: 2 s on 4 vCPUs (AMD EPYC).", "r²SCAN single point, 112 runs: from 11 s (36 atoms, 12 k-points) to 40 s (60 atoms, 16 k-points) on 16 vCPUs (AMD EPYC), summing to 40 min.", "r²SCAN single point, 10 runs (36 atoms, 9 k-points): 32 to 43 s each on 4 vCPUs (AMD EPYC), summing to 6.1 min.", "r²SCAN DFPT permittivity and Born charges with their ground state (12 atoms, 5×5×5 k-mesh, further k-points of its own for the field's response): 26 s on 16 vCPUs (AMD EPYC).", "phono3py and FourPhonon, phonon Boltzmann transport with three-phonon scattering and randomly sampled four-phonon processes, after a fit of force constants to given forces (12 atoms, 810 three-phonon q-points): 6.2 min on 16 vCPUs (AMD EPYC).", "Together these used 13 vCPU-hours."]}}